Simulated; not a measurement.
{"formula": "MnSb2S4", "space_group": "C2/m", "property": "band gap and magnetic moments under pressure", "method": {"name": "r²SCAN+rVV10, from cells of slightly less and more volume with the shape and atoms relaxed, at 0 K", "program": "dft", "known_error": "In our tests of r²SCAN on nine mostly stiff crystals without moments, the gap's dE/d ln V was on average 1.0 eV from the measured one and its dE/dP 7 meV per GPa, though a soft crystal's error per GPa can be many times that, and those tests say nothing of a magnet's slopes."}, "notes": ["Its molecules, chains or layers are only weakly bound to one another, so the modulus, and any slope per GPa, is rough.", "The slopes leave out spin–orbit coupling, which can change them.", "The remaining notes are on the crystal's structure and ground state.", "A non-collinear magnetic order, of which none was calculated, may be lower.", "Without a U, the gap in r²SCAN+rVV10 of a compound with moments on an open d shell can be several times too narrow.", "r²SCAN+rVV10 can choose the wrong magnetic order, or give one to a crystal that really has none."], "caution": "Some of these results are doubtful; see the notes after them.", "structure": {"cell": {"a": 12.557, "b": 3.802, "c": 15.074, "beta": 113.93}, "sites": [["Mn", "2a", 0, 0, 0], ["Mn", "2c", 0, 0, 0.5], ["Sb", "4i", 0.2313, 0, 0.3736], ["Sb", "4i", 0.3547, 0, 0.1305], ["S", "4i", 0.0069, 0, 0.1674], ["S", "4i", 0.1608, 0, 0.6724], ["S", "4i", 0.3442, 0, 0.9624], ["S", "4i", 0.3876, 0, 0.5411]], "relaxed_in": "r²SCAN+rVV10", "starting_structure": "a calculated one from the Materials Project"}, "values": {"gap_slope_with_pressure_meV_per_GPa": -92.7, "gap_slope_with_log_volume_eV": 2.25, "least_direct_gap_slope_with_log_volume_eV": 0.67, "log_moment_slope_with_log_volume": 0.05, "hydrostatic_bulk_modulus_GPa": 24.3}, "ground_state": {"method": "r²SCAN+rVV10", "program": "dft", "energy_above_hull_meV_per_atom": 2, "band_gap_eV": 1.16, "band_gap_with_spin_orbit_eV": 1.11, "magnetic_order": "antiferromagnetic"}, "notes_on_the_results": {"notes": ["With 2% less and more volume (steps of 0.02 in ln V), and the shape and atoms relaxed, in the same magnetic order, the pressure changes by +0.52 and −0.45 GPa, which is a bulk modulus of 24.3 GPa. Each 1% of volume changes a by 0.19%, b by 0.05% and c by 0.65%, and the angles too.", "The r²SCAN+rVV10 gap changes by −49 meV when squeezed and by +41 meV when stretched, so dE/d ln V is 2.25 eV and dE/dP is −92.7 meV per GPa.", "The least direct gap changes by −16 meV when squeezed and by +10 meV when stretched, so its dE/d ln V is 0.67 eV and its dE/dP is −27.4 meV per GPa. The two sides differ, so that slope is rough.", "The integral of the spin density's size, which is 0.69 μB per atom, changes by −0.11% when squeezed and by +0.10% when stretched, so d ln m/d ln V is 0.05.", "A slope of under 1 eV in the volume is within the method's error, so even its sign is unsure."]}, "run_times": {"this_property": ["r²SCAN+rVV10 relaxation in a fixed cell, 11 runs (28 atoms, 72 k-points, spin-polarised): from 2.2 min (3 steps) to 8.1 min (7 steps) on 16 vCPUs, summing to 56 min.", "r²SCAN+rVV10 single point with band energies, 3 runs (28 atoms, 72 k-points, spin-polarised): from 1.9 min (bands at 50 k-points) to 2.5 min (bands at 40 k-points) on 16 vCPUs (AMD EPYC), summing to 6.7 min.", "Together these used 17 vCPU-hours."]}}